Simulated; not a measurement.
{"formula": "La3Al4Si2", "space_group": "C2/m", "property": "relaxed structure and formation energy", "method": {"name": "r²SCAN", "program": "dft", "known_error": "On alloys and other crystals with few anions or none in our tests, it missed measured formation enthalpies by 0.05 eV per atom and volumes by 1.5% on average. Its competing phases and elements may have used any of our builds. Put on one zero, their energies agreed within 0.13 meV per atom in nine of ten, but about one magnetic run in fifty ended in another state."}, "notes": ["A learned potential took the relaxation's first steps, and DFT finished it. No distortion of lower symmetry was looked for, except any that an order of spins or orbitals brings, so the crystal may be unstable against one.", "The hull is built from a list of measured and predicted phases of these elements, in the same method. Most of those were relaxed by a learned potential and then loosely by DFT, which in a few left the potential's cell as it was.", "The states at the Fermi level are averaged over about 0.1 eV.", "A label such as La1 counts that element's sites, in the structure's order.", "The formation energy is relative to double hcp La, fcc Al and diamond Si.", "Our list of phases has no other structure of this formula, so none was compared."], "structure": {"cell": {"a": 11.644, "b": 4.304, "c": 8.703, "beta": 98.92}, "sites": [["La", "2a", 0, 0, 0], ["La", "4i", 0.3324, 0, 0.3359], ["Al", "4i", 0.0522, 0, 0.3826], ["Al", "4i", 0.2757, 0, 0.9386], ["Si", "4i", 0.3879, 0, 0.721]], "relaxed_in": "r²SCAN", "before_relaxation": {"source": "a calculated one from the Alexandria database", "space_group": "C2/m", "cell": {"a": 11.574, "b": 4.31, "c": 8.689, "beta": 99.77}, "sites": [["La", "2a", 0, 0, 0], ["La", "4i", 0.3321, 0, 0.3364], ["Al", "4i", 0.0518, 0, 0.3824], ["Al", "4i", 0.2751, 0, 0.9379], ["Si", "4i", 0.3885, 0, 0.7217]]}}, "values": {"formation_energy_eV_per_atom": -0.667, "energy_above_hull_meV_per_atom": 10, "cohesive_energy_eV_per_atom": 4.61, "band_gap_eV": 0.0, "states_at_fermi_level_per_eV_per_atom": 0.33, "unenhanced_sommerfeld_coefficient_mJ_per_K2_per_mol_of_atoms": 0.79, "density_g_per_cm3": 4.48, "volume_Å3_per_atom": 23.94, "magnetic_order": "none", "dimensions_of_bonding": 3, "is_polar": false, "nearest_neighbours_Å": {"Al–Si": 2.46, "La–Al": 3.29, "La–Si": 3.31}, "neighbours": {"La1": "8 Al (2 at 3.29, 2 at 3.34 and 4 at 3.36 Å) and 4 Si at 3.35 Å", "La2": "4 Si (1 at 3.31, 2 at 3.33 and 1 at 3.37 Å) and 8 Al at 3.32 to 3.42 Å", "Al1": "2 Si at 2.48 Å, 1 Al at 2.53 Å and 6 La at 3.29 to 3.38 Å", "Al2": "1 Si at 2.46 Å, 2 Al at 2.52 Å and 6 La at 3.32 to 3.42 Å", "Si": "3 Al (1 at 2.46 and 2 at 2.48 Å) and 6 La at 3.31 to 3.37 Å"}, "lowest_mixture_of_other_formulas": [{"formula": "LaAlSi", "space_group": "I4_1md", "share_of_atoms": 0.667, "formation_energy_eV_per_atom": -0.745, "structure_is_from": "the Materials Project"}, {"formula": "LaAl2", "space_group": "Fd-3m", "share_of_atoms": 0.333, "formation_energy_eV_per_atom": -0.541, "structure_is_from": "the Materials Project"}], "energy_above_that_mixture_meV_per_atom": 10}, "notes_on_the_results": {"notes": ["The relaxed crystal is itself among the listed phases, one from Alexandria.", "No lower state came from starting with parallel spins."]}, "run_times": {"relaxation_and_ground_state": ["The learned potential PET-MAD, first guess at the structure, which DFT may not use (9 atoms): 17 s on 4 vCPUs (AMD EPYC).", "r²SCAN single point, 2 runs (9 atoms): 9 s (162 k-points, light settings) and 13 s (48 k-points, spin-polarised) on 4 vCPUs (AMD EPYC).", "r²SCAN single point, 3 runs (9 atoms): from 9 s (450 k-points) to 15 s (162 k-points, spin-polarised, light settings) on 16 vCPUs (AMD EPYC), summing to 34 s.", "r²SCAN relaxation (9 atoms, 200 k-points, 5 steps): 14 s on 16 vCPUs (AMD EPYC).", "r²SCAN single point with band energies (9 atoms, 225 k-points, bands at 315 k-points): 16 s on 16 vCPUs (AMD EPYC).", "Together these used 20 vCPU-minutes."]}}